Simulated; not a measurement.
{"series": "recombinative desorption, as the strain changes (reaction: Cl* + H* → HCl(g); crystal: Si₀.₅Ge₀.₅; face: (001)-2×1; cover of the other sites: H; at the two atoms of one dimer (Si–Cl and Si–H))", "what_changes": "the strain", "about": "These values are gathered from the members' own records, and the series may have further members that aren't given here. A pair of members is compared in the methods that have both. The methods disagree on it if two put it in opposite orders, each by more than any stated margin, and it's otherwise too close to tell if one is within that margin. Signs are counted likewise. A percentage is null where the mean size is within the margin. Agreement between methods doesn't show that they're right.", "quantities": [{"quantity": "the largest rise on the whole way from the reactants to the products, any desorption included, in eV", "methods_and_checks": [{"for": ["that of growth on Si"], "about": "Plane-wave PAW DFT on slabs in the DFT code, with no zero-point terms. A learned potential proposed the structures, r²SCAN+rVV10 converged them, and any other method is a single point on those. This sort of step missed our check against measurements. Against 6 measured barriers to the desorption of H₂ from Si, Ge and diamond, and of HCl and HBr from Ge, with zero-point terms added and the lowest of our mechanisms for each, r²SCAN+rVV10 was off by 0.33 eV on average (15% of their mean size), and too high in 4. On the same structures the error was 0.34 eV (15%) in HSE06-D3(BJ), 0.43 eV (19%) in rev-vdW-DF2, 0.49 eV (21%) in RPBE. Of 8 differences over 0.3 eV between those cases, r²SCAN+rVV10 had the right sign in 8, and was off by 0.63 eV (39%) on average. Most of the references rest on desorption peaks with an assumed prefactor, and are uncertain by about 15%. The largest misses, on diamond, are each for one mechanism. RPBE has no dispersion term, so can put a state that dispersion binds, as it does a large adsorbed molecule, far too high. The methods' agreement is therefore also counted without it. A value “on a cluster” is a hybrid's on the slab, corrected to the named method on a cluster that is cut from it, and so isn't independent of that hybrid's."}, {"for": ["none"], "about": "Plane-wave PAW DFT on slabs in the DFT code, with no zero-point terms. A learned potential proposed the structures, r²SCAN+rVV10 converged them, and any other method is a single point on those. This sort of step missed our check against measurements. Against 6 measured barriers to the desorption of H₂ from Si, Ge and diamond, and of HCl and HBr from Ge, with zero-point terms added and the lowest of our mechanisms for each, r²SCAN+rVV10 was off by 0.33 eV on average (15% of their mean size), and too high in 4. On the same structures the error was 0.34 eV (15%) in HSE06-D3(BJ), 0.43 eV (19%) in rev-vdW-DF2, 0.49 eV (21%) in RPBE. Of 8 differences over 0.3 eV between those cases, r²SCAN+rVV10 had the right sign in 8, and was off by 0.63 eV (39%) on average. Most of the references rest on desorption peaks with an assumed prefactor, and are uncertain by about 15%. The largest misses, on diamond, are each for one mechanism. RPBE has no dispersion term, so can put a state that dispersion binds, as it does a large adsorbed molecule, far too high. The methods' agreement is therefore also counted without it."}], "members": [{"member": "that of growth on Si", "note": "No saddle was found.", "r²SCAN+rVV10": 3.02, "HSE06-D3(BJ)": 2.97, "rev-vdW-DF2": 2.71, "RPBE": 2.39, "ωB97M-V on a cluster": 3.08}, {"member": "none", "note": "No saddle was found.", "r²SCAN+rVV10": 3.02, "HSE06-D3(BJ)": 2.96, "rev-vdW-DF2": 2.72, "RPBE": 2.42, "ωB97M-V": 3.15}], "agreement": {"margin": 0.03, "all methods but RPBE and ωB97M-V on a cluster": {"on_each_member's_sign": {"agree": 2, "disagree": 0}, "on_each_pair's_order": {"agree": 0, "disagree": 0, "too_close_to_tell": 1}}, "all methods": {"on_each_member's_sign": {"agree": 2, "disagree": 0}, "on_each_pair's_order": {"agree": 0, "disagree": 0, "too_close_to_tell": 1}}, "HSE06-D3(BJ) against r²SCAN+rVV10": {"on_each_member's_sign": {"agree": 2, "disagree": 0}, "on_each_pair's_order": {"agree": 0, "disagree": 0, "too_close_to_tell": 1}, "mean_difference": -0.055, "mean_absolute_difference_as_percent_of_the_mean_size": 1.8, "mean_absolute_difference_in_changes_between_members_as_percent_of_their_mean_size": null}, "rev-vdW-DF2 against r²SCAN+rVV10": {"on_each_member's_sign": {"agree": 2, "disagree": 0}, "on_each_pair's_order": {"agree": 0, "disagree": 0, "too_close_to_tell": 1}, "mean_difference": -0.305, "mean_absolute_difference_as_percent_of_the_mean_size": 10.1, "mean_absolute_difference_in_changes_between_members_as_percent_of_their_mean_size": null}, "RPBE against r²SCAN+rVV10": {"on_each_member's_sign": {"agree": 2, "disagree": 0}, "on_each_pair's_order": {"agree": 0, "disagree": 0, "too_close_to_tell": 1}, "mean_difference": -0.615, "mean_absolute_difference_as_percent_of_the_mean_size": 20.4, "mean_absolute_difference_in_changes_between_members_as_percent_of_their_mean_size": null}}}, {"quantity": "the reaction energy, in eV", "methods_and_checks": [{"for": ["that of growth on Si"], "about": "Plane-wave PAW DFT on slabs in the DFT code, with no zero-point terms. A learned potential proposed the structures, r²SCAN+rVV10 converged them, and any other method is a single point on those. This sort of step missed our check against measurements. Against 6 measured barriers to the desorption of H₂ from Si, Ge and diamond, and of HCl and HBr from Ge, with zero-point terms added and the lowest of our mechanisms for each, r²SCAN+rVV10 was off by 0.33 eV on average (15% of their mean size), and too high in 4. On the same structures the error was 0.34 eV (15%) in HSE06-D3(BJ), 0.43 eV (19%) in rev-vdW-DF2, 0.49 eV (21%) in RPBE. Of 8 differences over 0.3 eV between those cases, r²SCAN+rVV10 had the right sign in 8, and was off by 0.63 eV (39%) on average. Most of the references rest on desorption peaks with an assumed prefactor, and are uncertain by about 15%. The largest misses, on diamond, are each for one mechanism. RPBE has no dispersion term, so can put a state that dispersion binds, as it does a large adsorbed molecule, far too high. The methods' agreement is therefore also counted without it. A value “on a cluster” is a hybrid's on the slab, corrected to the named method on a cluster that is cut from it, and so isn't independent of that hybrid's."}, {"for": ["none"], "about": "Plane-wave PAW DFT on slabs in the DFT code, with no zero-point terms. A learned potential proposed the structures, r²SCAN+rVV10 converged them, and any other method is a single point on those. This sort of step missed our check against measurements. Against 6 measured barriers to the desorption of H₂ from Si, Ge and diamond, and of HCl and HBr from Ge, with zero-point terms added and the lowest of our mechanisms for each, r²SCAN+rVV10 was off by 0.33 eV on average (15% of their mean size), and too high in 4. On the same structures the error was 0.34 eV (15%) in HSE06-D3(BJ), 0.43 eV (19%) in rev-vdW-DF2, 0.49 eV (21%) in RPBE. Of 8 differences over 0.3 eV between those cases, r²SCAN+rVV10 had the right sign in 8, and was off by 0.63 eV (39%) on average. Most of the references rest on desorption peaks with an assumed prefactor, and are uncertain by about 15%. The largest misses, on diamond, are each for one mechanism. RPBE has no dispersion term, so can put a state that dispersion binds, as it does a large adsorbed molecule, far too high. The methods' agreement is therefore also counted without it."}], "members": [{"member": "that of growth on Si", "r²SCAN+rVV10": 3.02, "HSE06-D3(BJ)": 2.97, "rev-vdW-DF2": 2.71, "RPBE": 2.39, "ωB97M-V on a cluster": 3.08}, {"member": "none", "r²SCAN+rVV10": 3.02, "HSE06-D3(BJ)": 2.96, "rev-vdW-DF2": 2.72, "RPBE": 2.42, "ωB97M-V": 3.15}], "agreement": {"margin": 0.03, "all methods but RPBE and ωB97M-V on a cluster": {"on_each_member's_sign": {"agree": 2, "disagree": 0}, "on_each_pair's_order": {"agree": 0, "disagree": 0, "too_close_to_tell": 1}}, "all methods": {"on_each_member's_sign": {"agree": 2, "disagree": 0}, "on_each_pair's_order": {"agree": 0, "disagree": 0, "too_close_to_tell": 1}}, "HSE06-D3(BJ) against r²SCAN+rVV10": {"on_each_member's_sign": {"agree": 2, "disagree": 0}, "on_each_pair's_order": {"agree": 0, "disagree": 0, "too_close_to_tell": 1}, "mean_difference": -0.055, "mean_absolute_difference_as_percent_of_the_mean_size": 1.8, "mean_absolute_difference_in_changes_between_members_as_percent_of_their_mean_size": null}, "rev-vdW-DF2 against r²SCAN+rVV10": {"on_each_member's_sign": {"agree": 2, "disagree": 0}, "on_each_pair's_order": {"agree": 0, "disagree": 0, "too_close_to_tell": 1}, "mean_difference": -0.305, "mean_absolute_difference_as_percent_of_the_mean_size": 10.1, "mean_absolute_difference_in_changes_between_members_as_percent_of_their_mean_size": null}, "RPBE against r²SCAN+rVV10": {"on_each_member's_sign": {"agree": 2, "disagree": 0}, "on_each_pair's_order": {"agree": 0, "disagree": 0, "too_close_to_tell": 1}, "mean_difference": -0.615, "mean_absolute_difference_as_percent_of_the_mean_size": 20.4, "mean_absolute_difference_in_changes_between_members_as_percent_of_their_mean_size": null}}}]}